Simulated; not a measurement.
{"formula": "CsTmCdTe3", "space_group": "Cmcm", "property": "dielectric response", "method": {"name": "r²SCAN perturbation theory for the field, and r²SCAN+rVV10 finite displacements for the vibrations, at 0 K", "program": "our DFT code", "known_error": "In our tests against measurements, in r²SCAN, electronic permittivities of main-group and closed-shell compounds were typically 4% too high (65 crystals), and static ones under 20 were 4% off (85, mostly measured at room temperature), but no tested crystal had 4f in the core without being an oxide."}, "notes": ["The indices and the reflectance, at normal incidence, hold well below the gap and above the vibrations, and the polarisability is by Clausius and Mossotti's relation. A single permittivity is a mean over directions, and the single index and the reflectance follow from the mean electronic permittivity. The principal indices are listed lowest first, and the birefringence is their spread.", "Tensors have x along a and y in the plane of a and b, and a Born tensor is that of the atom at its site's listed position, with a row for each direction of the field. An element's sites are numbered in the structure's order.", "The listed frequencies are harmonic, at Γ and transverse, with each degenerate set given once. Stability away from Γ wasn't calculated.", "The values leave out spin–orbit coupling.", "The remaining notes are on the crystal's structure and ground state.", "Tm is calculated as trivalent, with its 4f electrons held in the core, so their moment and levels are left out. Its PAW file is pslibrary's, regenerated with an added f projector that was set by agreement with VASP.", "Tm's empty 4f level may really lie below the conduction band, and narrow the gap.", "The gap in r²SCAN+rVV10 is typically 20 to 30% too narrow, by our tests.", "With spin–orbit coupling a gap in r²SCAN+rVV10 is usually too narrow, so it needn't be nearer the real one than the gap without.", "The ground state's values with spin–orbit coupling are our DFT code's without it, plus the changes that VASP finds in r²SCAN, since our DFT code can't add it with our PAW files that hold 4f electrons in the core."], "caution": "The crystal's structure or ground state is in some doubt; see the notes after the results.", "structure": {"cell": {"a": 4.453, "b": 16.736, "c": 11.683}, "sites": [["Cs", "4c", 0, 0.2509, 0.25], ["Tm", "4a", 0, 0, 0], ["Cd", "4c", 0, 0.5418, 0.25], ["Te", "4c", 0, 0.9363, 0.25], ["Te", "8f", 0, 0.3766, 0.5427]], "relaxed_in": "r²SCAN+rVV10", "starting_structure": "a measured one from the Crystallography Open Database"}, "values": {"static_permittivity": 11.7, "electronic_permittivity": 6.06, "ionic_permittivity": 5.63, "refractive_index": 2.46, "principal_refractive_indices": [2.194, 2.558, 2.61], "birefringence": 0.416, "reflectance_below_the_gap": 0.178, "electronic_polarisability_Å3_per_formula_unit": 32.6, "static_permittivity_tensor": [[13.4, 0, 0], [0, 7.33, 0], [0, 0, 14.3]], "electronic_permittivity_tensor": [[6.55, 0, 0], [0, 4.82, 0], [0, 0, 6.81]], "born_charges_e": [{"site": "Cs", "mean": 1.42, "tensor": [[1.08, 0, 0], [0, 1.88, 0], [0, 0, 1.3]]}, {"site": "Tm", "mean": 3.49, "tensor": [[4.47, 0, 0], [0, 1.7, 0.28], [0, 0.22, 4.29]]}, {"site": "Cd", "mean": 1.56, "tensor": [[1.87, 0, 0], [0, 0.82, 0], [0, 0, 1.99]]}, {"site": "Te1", "mean": -2.19, "tensor": [[-2.18, 0, 0], [0, -1.21, 0], [0, 0, -3.2]]}, {"site": "Te2", "mean": -2.14, "tensor": [[-2.62, 0, 0], [0, -1.6, 0.05], [0, 0.09, -2.19]]}], "infrared_active_frequencies_cm-1": [31, 50, 54, 55, 56, 67, 70, 89, 96, 102, 121, 124, 130, 134, 165, 172], "permittivity_that_each_adds": [0.0, 0.05, 0.12, 0.01, 0.13, 0.58, 0.48, 0.0, 2.01, 1.7, 0.02, 0.01, 0.09, 0.23, 0.12, 0.09], "other_optical_frequencies_cm-1": [38, 39, 40, 48, 56, 60, 64, 85, 87, 96, 98, 109, 121, 130, 133, 144, 169], "highest_polar_longitudinal_frequency_cm-1": 177}, "ground_state": {"method": "r²SCAN+rVV10", "program": "our DFT code", "energy_above_hull_meV_per_atom": 0, "magnetic_order_without_4f_moments": "none"}, "notes_on_the_results": {"notes": ["Of the 5.63 that the ions add to the mean permittivity, 2.01 comes from the vibration at 96 cm⁻¹ (kinetic energy 54% Tm and 45% Te), 1.70 from that at 102 cm⁻¹ (60% Te and 32% Tm) and 0.58 from that at 67 cm⁻¹ (36% Te, 34% Tm and 24% Cd). The lowest vibration that adds 0.1 or more is at 54 cm⁻¹ (50% Cs, 28% Te and 22% Tm), and adds 0.12. The polar vibrations' mean frequency, weighted by what each adds and taken over inverse squares, is 88 cm⁻¹.", "The lowest optical vibration's kinetic energy is 41% Te, 32% Tm and 27% Cs, and the highest one's 49% Cd and 43% Te.", "The structure's symmetry forbids piezoelectricity.", "The remaining notes are on the crystal's structure and ground state.", "The ground state's band edges weren't searched for again with spin–orbit coupling, so its gap with that may be too wide."]}, "run_times": {"this_property": ["Our DFT code, r²SCAN+rVV10 finite-difference Γ-point phonons with their ground state (12 atoms, 48 k-points): 6.0 min on 16 vCPUs (AMD EPYC).", "Our DFT code, r²SCAN DFPT permittivity and Born charges with their ground state (12 atoms, 48 k-points, 256-point k-mesh for the field's response in a reduced basis): 3.6 min on 16 vCPUs (AMD EPYC).", "Together these used 2.6 vCPU-hours."]}}